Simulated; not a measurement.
{"formula": "Y2V2O7", "space_group": "Fd-3m", "property": "vacancy", "of": {"defect": "V vacancy", "charge": 0}, "method": {"name": "r²SCAN+U (U = 1 eV on V) supercell, relaxed in a fixed cell", "program": "dft"}, "notes": ["It is in a ferromagnetic supercell of 88 atoms that repeats every 10.0 Å.", "With a U, the energy of elemental V has a shift that is fitted to measured formation enthalpies.", "In the compound the chemical potential of V is at most its element's, and wherever it is lower, the vacancy costs less by as much.", "Only the neutral defect was calculated, though in a crystal with a gap a charged one may cost less.", "The remaining notes are on the crystal's structure and ground state.", "r²SCAN+U can choose the wrong magnetic order, or give one to a crystal that really has none.", "A U can give moments to a compound with one d electron that really has none, as it does the metal SrVO₃, and VO₂, whose ions really pair."], "caution": "The crystal's structure or ground state is in some doubt; see the notes after the results.", "values": {"formation_energy_with_its_atom_put_in_its_element_eV": 6.51, "element_as": "V's fitted energy", "change_of_net_moment_muB": -5.0}, "structure": {"origin_choice": 2, "cell": {"a": 10.002}, "sites": [["Y", "16c", 0, 0, 0], ["V", "16d", 0.5, 0.5, 0.5], ["O", "8a", 0.125, 0.125, 0.125], ["O", "48f", 0.4201, 0.125, 0.125]], "relaxed_in": "r²SCAN+U (U = 1 eV on V)", "starting_structure": "a calculated one from the Materials Project"}, "ground_state": {"method": "r²SCAN+U", "program": "dft", "energy_above_hull_meV_per_atom": 40, "magnetic_order": "ferromagnetic"}, "notes_on_the_results": {"notes": ["Relaxing moves the nearest atoms: 6 O by 0.01 to 0.26 Å outwards.", "The crystal's gap in r²SCAN+U is 0.48 eV, and the vacancy leaves no level deep in it, and no free electrons or holes.", "If V's charge in the crystal is +4, as was assumed, its vacancy leaves four holes. A U can hold them on single atoms, so relaxations were started with them on chosen atoms, and with none chosen. In the lowest, they go mainly to 4 V at 3.5 Å from the empty site. The moment within those atoms' spheres is 0.0 to 0.1 μB, against 0.8 in the crystal. Of the three starts, one ended in that state. The start on 3 V at 3.5 Å and 1 V at 6.1 Å ended with them on 3 V at 3.5 Å and 1 V at 6.1 Å, 0.10 eV higher. The start with none chosen ended with them partly on 6 V at 3.5 Å, 0.52 eV higher. No start put a lone hole on a single anion. Other placements may be lower.", "The vacancy is set against the supercell relaxed without it, which lies 0.03 eV under the undistorted crystal. A learned potential (PET-OMat) gave DFT its first guess. It also pushed the atoms around this vacancy to look for other minima, and the lowest that it reached in that way led DFT to the same energy as another starting structure. Three further starting structures for DFT had a new bond or two between the vacancy's anions. Those gave no clearly lower form. Also relaxed: the same site from a starting structure with bonded anions, 2.12 eV higher (its largest move is O's 0.84 Å, its shortest new contact is O–O at 1.43 Å and its highest filled level lies about 0.2 eV above the valence band); the same site from a starting structure with bonded anions, 2.62 eV higher (its largest move is O's 0.98 Å, its shortest new contact is O–O at 1.48 Å and its highest filled level lies about 0.2 eV above the valence band); the same site from a starting structure with bonded anions, 5.74 eV higher, or less, since a start of its electrons didn't finish (its largest move is O's 1.22 Å, its shortest new contact is O–O at 1.44 Å and its highest filled level lies about 0.5 eV above the valence band).", "The remaining notes are on the crystal's structure and ground state.", "Learned potentials relaxed some other structures of this formula and put them higher, and DFT didn't calculate them, so one may still be lower."]}, "run_times": {"this_property": ["The learned potential PET-OMat, relaxations of a supercell with a vacancy (87 atoms, 1 defect position): 40 s on 16 vCPUs (Intel Xeon).", "r²SCAN+U relaxation in a fixed cell, 15 runs (3×3×3 k-mesh, spin-polarised): from 2.0 min (87 atoms, 8 steps) to 2.1 h (87 atoms, 15 steps) on 16 vCPUs (AMD EPYC), summing to 6.6 h.", "r²SCAN+U single point, 2 runs (22 atoms, spin-polarised): 20 s (108 k-points) and 27 s (6×6×6 k-mesh) on 4 vCPUs (AMD EPYC).", "r²SCAN+U single point, 3 runs (54 k-points, spin-polarised): from 4.0 min (87 atoms) to 4.9 min (88 atoms) on 16 vCPUs (AMD EPYC), summing to 13 min.", "r²SCAN+U relaxation in a fixed cell, with its SCF unconverged (87 atoms, 3×3×3 k-mesh, spin-polarised): 37 min on 16 vCPUs (AMD EPYC).", "Together these used 119 vCPU-hours.", "Its runs, timed or not, include those on the perfect crystal, but not any shared ones behind its element's energy."]}}